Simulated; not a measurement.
{"formula": "HfCrP", "space_group": "Pnma", "property": "vacancy", "of": {"defect": "P vacancy", "charge": 0}, "method": {"name": "r²SCAN supercell, relaxed in a fixed cell", "program": "dft", "known_error": "In 25 pure metals the vacancy's energy was 0.3 eV from the measured one on average and up to 1.1 eV off; no alloy or metallic compound was checked, and of magnetic compounds only two oxides, whose O vacancies were 0.3 and 0.9 eV too high."}, "notes": ["It is in an antiferromagnetic supercell of 48 atoms that repeats every 9.7 Å.", "In the compound the chemical potential of P is at most its element's, and wherever it is lower, the vacancy costs less by as much.", "The values leave out spin–orbit coupling.", "The remaining notes are on the crystal's structure and ground state.", "r²SCAN puts the magnetic metals Cr, Fe and Co too low in energy beside many of their compounds, so one that has been made can seem unstable, most of all where that element is among its competing phases.", "r²SCAN can give a metal moments that are too large, or that the real one lacks, and can choose the wrong order."], "values": {"formation_energy_with_its_atom_put_in_its_element_eV": 4.56, "the_same_with_no_atom_moved_eV": 4.77, "element_as": "black P (space group Cmce; measured enthalpies usually start from red P or else from white P, which lies higher)", "change_of_net_moment_muB": 1.3}, "structure": {"cell": {"a": 6.36, "b": 3.693, "c": 7.58}, "sites": [["Hf", "4c", 0.0289, 0.25, 0.173], ["Cr", "4c", 0.1379, 0.25, 0.5568], ["P", "4c", 0.2665, 0.25, 0.865]], "relaxed_in": "r²SCAN", "starting_structure": "a calculated one from the Materials Cloud three-dimensional crystals database, as copied in the data set Massive Atomic Diversity"}, "ground_state": {"method": "r²SCAN", "program": "dft", "energy_above_hull_meV_per_atom": 11, "magnetic_order": "antiferromagnetic"}, "notes_on_the_results": {"notes": ["Relaxing moves the nearest atoms: 4 Cr by between 0.20 Å inwards and 0.05 Å outwards; 5 Hf by under 0.01 Å on average.", "A learned potential (PET-OMat) gave DFT its first guess, and found no other low minimum by pushing the atoms around this vacancy."]}, "run_times": {"this_property": ["The learned potential PET-OMat, relaxations of a supercell with a vacancy (47 atoms, 1 defect position): 32 s on 16 vCPUs (AMD EPYC).", "r²SCAN relaxation in a fixed cell, 2 runs (3×3×3 k-mesh, spin-polarised): 80 s (48 atoms, 4 steps) and 1.7 min (47 atoms, 5 steps) on 16 vCPUs (AMD EPYC).", "r²SCAN single point, 3 runs (spin-polarised): from 45 s (12 atoms, 864 k-points) to 7.7 min (47 atoms, 6×6×6 k-mesh) on 16 vCPUs (AMD EPYC), summing to 9.3 min.", "r²SCAN single point (12 atoms, 108 k-points, spin-polarised): 35 s on 4 vCPUs (AMD EPYC).", "Together these used 3.5 vCPU-hours.", "Its runs, timed or not, include those on the perfect crystal, but not any shared ones behind its element's energy."]}}